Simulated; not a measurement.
{"formula": "LaIr2", "space_group": "Fd-3m", "property": "relaxed structure and ground state", "method": {"name": "optB86b-vdW", "program": "VASP 6.6.1", "in_general": "The crystal is relaxed with density functional theory in VASP, a plane-wave PAW code, using optB86b-vdW, a nonlocal van der Waals functional, with spin. DFT starts from a learned potential's guess (PET-MAD or PET-OMat) where that lies near the starting structure, and from the starting structure too where the guess goes far. A few collinear magnetic orders are tried wherever a moment survives, and the relaxation keeps the starting symmetry unless such an order lowers it. All this is at 0 K, for perfectly ordered crystals, without zero-point energy, spin–orbit coupling or a Hubbard U. VASP gives the energies, forces and stresses, and our own optimiser moves the atoms and the cell, with the stress corrected for the finite cutoff."}, "values": {"volume_Å3_per_atom": 18.94, "density_g_per_cm3": 15.3, "formation_energy_eV_per_atom": -0.739, "band_gap_eV": 0.0, "magnetic_order": "none"}, "structure": {"origin_choice": 2, "cell": {"a": 7.688}, "sites": [["La", "8a", 0.125, 0.125, 0.125], ["Ir", "16d", 0.5, 0.5, 0.5]], "relaxed_in": "optB86b-vdW", "starting_structure": "a measured one from the Crystallography Open Database", "before_relaxation": {"space_group": "Fd-3m", "origin_choice": 2, "cell": {"a": 7.686}, "sites": [["La", "8a", 0.125, 0.125, 0.125], ["Ir", "16d", 0.5, 0.5, 0.5]]}}, "measured": ["Measured at an unlisted temperature: a = 7.686 Å (Compton and Matthias, Acta Crystallographica 12, 651, 1959; COD 2310884). The relaxed volume is 0.1% larger."], "notes_on_the_results": {"notes": ["Relaxed LaIr₂: space group Fd-3m, 6 atoms in the primitive cell, 18.94 Å³ per atom, 15.30 g/cm³", "Neighbours: La has 12 Ir at 3.19 Å and 4 La at 3.33 Å. Ir has 6 Ir at 2.72 Å and 6 La at 3.19 Å [icosahedron].", "Formation energy: −0.739 eV per atom, from double hcp La (space group P6_3/mmc) and fcc Ir (space group Fm-3m).", "Magnetism: no moments. No lower state came from starting with parallel spins.", "Band gap (optB86b-vdW): none, so it is a metal. The density of states at the Fermi level, averaged over about 0.1 eV, is 0.36 per eV per atom."]}, "run_times": {"this_calculation": ["VASP, optB86b-vdW single point, 4 runs (6 atoms): from 29 s (6×6×6 k-mesh, light settings) to 65 s (6×6×6 k-mesh, spin-polarised, light settings) on 16 vCPUs (AMD EPYC), summing to 3.3 min.", "The learned potential PET-OMat, finite-difference Hessian to precondition DFT's relaxation (6 atoms): 8 s on 4 vCPUs (AMD EPYC).", "VASP, optB86b-vdW relaxation (6 atoms, 6×6×6 k-mesh, 3 steps): 1.8 min on 16 vCPUs (AMD EPYC).", "VASP, optB86b-vdW single point with band energies (6 atoms, 7×7×7 k-mesh, bands at 45 k-points): 71 s on 16 vCPUs (AMD EPYC).", "Together these used 1.7 vCPU-hours."]}}